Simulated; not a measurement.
{"formula": "C8H10O3", "space_group": "P2_1", "property": "electric field gradients and quadrupole couplings", "method": {"name": "r²SCAN+rVV10", "program": "dft", "known_error": "In our tests on 74 crystals, 83 quadrupole couplings of various elements lay typically 10% from the measured ones, and within 25% four times in five, though small ones can be far off."}, "notes": ["The gradients are for atoms at rest. Vzz is the tensor's principal value of largest size. A coupling is the size of eQVzz/h, for the isotope's tabulated quadrupole moment Q (Stone, IAEA, INDC(NDS)-0833, 2021). A site's number counts its element's sites in the structure's order.", "Our tests had no ²H. Where water or a CH₃, NH₃ or NH₄ group turns, a measured coupling is an average, and can be far smaller.", "The remaining notes are on the crystal's structure and ground state.", "In a crystal of molecules, the gap in r²SCAN+rVV10 was typically 35 to 45% narrower than by G₀W₀ in our tests."], "caution": "Some of these results are doubtful; see the notes after them.", "values": {"sites": {"C1": {"Vzz_1e21_V_per_m2": 4.55, "asymmetry": 0.29}, "C2": {"Vzz_1e21_V_per_m2": 2.36, "asymmetry": 0.3}, "C3": {"Vzz_1e21_V_per_m2": 2.79, "asymmetry": 0.44}, "C4": {"Vzz_1e21_V_per_m2": 2.27, "asymmetry": 0.55}, "C5": {"Vzz_1e21_V_per_m2": 4.38, "asymmetry": 0.23}, "C6": {"Vzz_1e21_V_per_m2": 3.14, "asymmetry": 0.15}, "C7": {"Vzz_1e21_V_per_m2": 4.83, "asymmetry": 0.31}, "C8": {"Vzz_1e21_V_per_m2": -0.64, "asymmetry": 0.92}, "H1": {"Vzz_1e21_V_per_m2": 2.95, "asymmetry": 0.06, "isotope": "2H", "quadrupole_coupling_size_MHz": 0.204, "highest_NQR_line_MHz": 0.156}, "H2": {"Vzz_1e21_V_per_m2": 2.57, "asymmetry": 0.06, "isotope": "2H", "quadrupole_coupling_size_MHz": 0.178, "highest_NQR_line_MHz": 0.136}, "H3": {"Vzz_1e21_V_per_m2": 2.82, "asymmetry": 0.04, "isotope": "2H", "quadrupole_coupling_size_MHz": 0.195, "highest_NQR_line_MHz": 0.148}, "H4": {"Vzz_1e21_V_per_m2": 3.44, "asymmetry": 0.15, "isotope": "2H", "quadrupole_coupling_size_MHz": 0.238, "highest_NQR_line_MHz": 0.187}, "H5": {"Vzz_1e21_V_per_m2": 2.81, "asymmetry": 0.08, "isotope": "2H", "quadrupole_coupling_size_MHz": 0.194, "highest_NQR_line_MHz": 0.149}, "H6": {"Vzz_1e21_V_per_m2": 2.79, "asymmetry": 0.03, "isotope": "2H", "quadrupole_coupling_size_MHz": 0.193, "highest_NQR_line_MHz": 0.146}, "H7": {"Vzz_1e21_V_per_m2": 2.6, "asymmetry": 0.06, "isotope": "2H", "quadrupole_coupling_size_MHz": 0.179, "highest_NQR_line_MHz": 0.137}, "H8": {"Vzz_1e21_V_per_m2": 2.73, "asymmetry": 0.03, "isotope": "2H", "quadrupole_coupling_size_MHz": 0.188, "highest_NQR_line_MHz": 0.143}, "H9": {"Vzz_1e21_V_per_m2": 2.79, "asymmetry": 0.2, "isotope": "2H", "quadrupole_coupling_size_MHz": 0.193, "highest_NQR_line_MHz": 0.154}, "H10": {"Vzz_1e21_V_per_m2": 2.74, "asymmetry": 0.03, "isotope": "2H", "quadrupole_coupling_size_MHz": 0.189, "highest_NQR_line_MHz": 0.143}, "O1": {"Vzz_1e21_V_per_m2": -16.4, "asymmetry": 1.0, "isotope": "17O", "quadrupole_coupling_size_MHz": 10.2, "highest_NQR_line_MHz": 2.69}, "O2": {"Vzz_1e21_V_per_m2": -15.1, "asymmetry": 0.08, "Vzz_axis": "at 87° to its shortest bond (to C)", "isotope": "17O", "quadrupole_coupling_size_MHz": 9.32, "highest_NQR_line_MHz": 2.79}, "O3": {"Vzz_1e21_V_per_m2": -16.3, "asymmetry": 0.91, "Vzz_axis": "at 89° to the line to its nearest atom, an H", "isotope": "17O", "quadrupole_coupling_size_MHz": 10.1, "highest_NQR_line_MHz": 2.71}}}, "structure": {"cell": {"a": 4.455, "b": 6.734, "c": 11.897, "beta": 89.07}, "sites": [["C", "2a", 0.016, 0, 0.2824], ["C", "2a", 0.1118, 0.0288, 0.3896], ["C", "2a", 0.152, 0.8115, 0.2323], ["C", "2a", 0.1761, 0.6362, 0.7743], ["C", "2a", 0.2365, 0.635, 0.8848], ["C", "2a", 0.2644, 0.7019, 0.3367], ["C", "2a", 0.2899, 0.8644, 0.4251], ["C", "2a", 0.4249, 0.7871, 0.9393], ["H", "2a", 0.068, 0.1595, 0.4398], ["H", "2a", 0.0826, 0.6022, 0.3653], ["H", "2a", 0.1397, 0.5205, 0.9385], ["H", "2a", 0.2011, 0.1511, 0.7895], ["H", "2a", 0.2749, 0.7524, 0.7222], ["H", "2a", 0.282, 0.8801, 0.9936], ["H", "2a", 0.3483, 0.8537, 0.1809], ["H", "2a", 0.4096, 0.2199, 0.0053], ["H", "2a", 0.4422, 0.0071, 0.6152], ["H", "2a", 0.4603, 0.3824, 0.1219], ["O", "2a", 0.0352, 0.1985, 0.8373], ["O", "2a", 0.4366, 0.8443, 0.5117], ["O", "2a", 0.4701, 0.0938, 0.682]], "relaxed_in": "r²SCAN+rVV10", "starting_structure": "a measured one from the Crystallography Open Database"}, "ground_state": {"method": "r²SCAN+rVV10", "program": "dft", "energy_above_hull_meV_per_atom": 221, "magnetic_order": "none"}, "notes_on_the_results": {"notes": ["By Löwdin's projections, O1's p orbital along the axis of Vzz holds 1.91 electrons, and the two across it 1.50 each on average; O2's p orbital along the axis of Vzz holds 1.83 electrons, and the two across it 1.47 each on average; O3's p orbital along the axis of Vzz holds 1.92 electrons, and the two across it 1.50 each on average. These counts move charge from anions to cations, so they compare only between sites with like neighbours, and to about 0.03 electron. In our tests such counts followed large changes of a gradient, but not always those of about 10%.", "Where the asymmetry is near 1, Vzz's sign and axis say little.", "The remaining notes are on the crystal's structure and ground state.", "Its volume ends 7% smaller than in the measured structure from which it began. The calculation leaves out thermal and zero-point expansion."]}, "run_times": {"this_property": ["r²SCAN+rVV10 single point with electric field gradients (42 atoms, 112 k-points): 25 s on 16 vCPUs (AMD EPYC).", "r²SCAN+rVV10 single point (42 atoms, 112 k-points): 20 s on 16 vCPUs (AMD EPYC).", "Together these used 12 vCPU-minutes."]}}